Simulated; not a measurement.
{"formula": "Sc3WC3", "space_group": "Cmcm", "property": "optical response and colour of a metal", "method": {"name": "r²SCAN", "program": "dft", "known_error": "In our tests on 21 metals, its reflectance near 633 nm missed the measured one by 4 percentage points in the median, but by 19 to 28 in copper, TiN and AuAl₂, and in an earlier test by 38 in VN."}, "notes": ["The spectrum is that of independent particles, without local fields or spin–orbit coupling. The free electrons' damping isn't calculated, but taken as 0.1 eV. The transitions between bands are smeared by 0.1 eV, and their lifetimes, which would smooth peaks and dips, are left out.", "A reflectance is a flat surface's at normal incidence, and the colour is that of its mirror reflection in daylight. They and ε are means over polarisations. The film is free-standing and has that mean ε, and the sunlight is AM1.5G. The sphere is far smaller than the wavelength, and a value for a range is a mean over photon energy. The dip is the lowest clear local minimum from 390 to 750 nm, and its place is only rough.", "The lowest plasmon is taken as the first energy at which ε₁ rises through zero with an ε₂ under 2, or under 5 if that zero is sharp. The strongest peak of energy loss can lie far higher. Over 8 eV ε₁ often grazes zero, so the plasmon can be many eV wide, and another zero could have counted. Its energy hasn't been tested against measurement."], "structure": {"cell": {"a": 8.589, "b": 9.673, "c": 4.752}, "sites": [["Sc", "4c", 0, 0.1114, 0.25], ["Sc", "8g", 0.229, 0.3817, 0.25], ["W", "4c", 0, 0.6767, 0.25], ["C", "4c", 0, 0.8751, 0.25], ["C", "8g", 0.2229, 0.6202, 0.25]], "relaxed_in": "r²SCAN", "starting_structure": "a calculated one from the Alexandria database"}, "values": {"unscreened_plasma_energy_of_free_electrons_eV": 2.61, "least_unscreened_plasma_energy_over_polarisations_eV": 1.78, "polarisation_of_plasmon_and_onset": "along c", "lowest_plasmon_eV": 10.44, "interband_onset_eV": null, "reflectance_percent": {"450 nm": 36, "550 nm": 40, "633 nm": 42, "650 nm": 43}, "permittivity_at_633_nm": {"ε1": 6.2, "ε2": 13}, "dip_in_reflectance": {"wavelength_nm": 400, "reflectance_percent": 34}, "interband_ε2": {"0.5 eV": 21, "0.75 eV": 14, "1 eV": 10, "1.25 eV": 14, "1.5 eV": 14, "2 eV": 13, "3 eV": 9.1, "5 eV": 8.6}, "colour_CIELAB": {"L*": 69, "a*": 3, "b*": 6, "C*": 6}, "sunlight_absorbed_by_an_opaque_piece_percent": 56, "daylight_through_a_10_nm_film_percent": 37, "width_of_hyperbolic_range_eV": 0.0, "absorption_of_a_small_sphere_in_water_um2_per_um3": {"400 to 700 nm": 16, "700 to 1350 nm": 5.8}, "mean_interband_ε2_from_800_to_2500_nm": 14}, "ground_state": {"method": "r²SCAN", "program": "dft", "energy_above_hull_meV_per_atom": 52, "magnetic_order": "none"}, "notes_on_the_results": {"notes": ["The free electrons' plasma energy is 2.61 eV (1.8 along a, 1.8 along b and 3.7 along c). The plasmon is given for light polarised along c, where the crystal conducts best. That polarisation's ε₁ first rises through zero at 2.30 eV, but with an ε₂ of 7.1 that is too damped to count as a plasmon. The lowest zero that is sharp, or has little loss, is the plasmon at 10.44 eV.", "Up to 8 eV, the mean ε₂ of the transitions between bands has local peaks of 14 at 1.5 eV and 12 at 3.6 eV. For light polarised along c, the ε₂ of the transitions between bands is already over 1 at 0.3 eV, the lowest energy that is looked at, so no onset is given. A clear window, in which it stays under 1 just above the plasmon, is looked for only where the plasmon lies under 5 eV.", "At 633 nm, by axis, ε is 9.4 + 19i along a, 9.4 + 11i along b and −0.33 + 8.5i along c. Depending on the polarisation, it reflects 48% along a, 39% along b and 40% along c, a contrast of 9 points.", "The absorption of a small sphere of it in water has no strong, clear peak between 0.5 and 5 eV, but rises to 48 μm² per μm³ by 5 eV. The sphere's plasmon needs ε₁ near −3.5 and a small ε₂.", "From 0.58 eV to 2.30 eV, ε₁ is negative for one polarisation and positive for another, and that is the widest of several such stretches. But to count as hyperbolic it has to be larger in size than ε₂ in both, and no such range is 0.05 eV wide. Within that stretch it comes nearest at 0.80 eV, where ε is 8.5 + 8.2i along a, 2.7 + 6.5i along b and −19 + 24i along c."]}, "run_times": {"this_property": ["r²SCAN single point with independent-particle optics (14 atoms, 300 k-points, 150-point k-mesh for the optics, 162 bands, k·p interpolation between the k-points): 87 s on 4 vCPUs (AMD EPYC)."]}}